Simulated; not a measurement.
{"formula": "Sr3Sm2UN6", "space_group": "C2/m", "property": "effective masses", "method": {"name": "r²SCAN without spin–orbit coupling or phonons, as the bare bands' conductivity masses, averaged over each edge's carriers at 300 K", "program": "Our DFT code and BoltzTraP2 26.3.1"}, "notes": ["A carrier's mass is the harmonic mean over directions.", "The distance to the next band is the least at one k-point, among the states within 0.1 eV of the edge.", "Real 4f levels, which are left out, can lie within the gap, and then take the place of a band edge.", "In reality an actinide's 5f bands are much changed by spin–orbit coupling and by correlation, which are left out, so the figures for any edge that is made of them are only a rough guide.", "Coordinates of k are in the reciprocal axes of the conventional cell.", "The remaining notes are on the crystal's structure and ground state.", "Sm is calculated as trivalent, with its 4f electrons held in the core, so their moment and levels are left out. Its PAW file is pslibrary's, regenerated with an added f projector that was set by agreement with VASP.", "Sm's empty 4f level may really lie below the conduction band, and narrow the gap.", "In our tests against measurement, r²SCAN bound U₂N₃ too strongly, by 0.12 to 0.15 eV per atom, though it had UN's formation energy right.", "The gap in r²SCAN is typically 20 to 30% too narrow, by our tests.", "With spin–orbit coupling a gap in r²SCAN is usually too narrow, so it needn't be nearer the real one than the gap without.", "The ground state's values with spin–orbit coupling are our DFT code's without it, plus the changes that VASP finds in r²SCAN, since our DFT code can't add it with our PAW files that hold 4f electrons in the core."], "caution": "Some of these results are doubtful; see the notes after them.", "structure": {"cell": {"a": 6.22, "b": 10.769, "c": 6.358, "beta": 109.09}, "sites": [["Sr", "2a", 0, 0, 0], ["Sr", "4g", 0, 0.3337, 0], ["Sm", "4h", 0, 0.1667, 0.5], ["U", "2d", 0, 0.5, 0.5], ["N", "4i", 0.2679, 0, 0.7061], ["N", "8j", 0.2202, 0.3491, 0.7079]], "relaxed_in": "r²SCAN", "starting_structure": "a calculated one from the Alexandria database"}, "values": {"electron_mass_mₑ": 2.2, "electron_masses_by_direction_mₑ": {"at 13° from the normal to the ab plane": 2.1, "along b": 2.2, "at 13° from a": 2.3}, "electron_density_of_states_mass_mₑ": 4.9, "effective_density_of_conduction_states_at_300_K_per_cm3": 2.7e+20, "conduction_bottom_at": "near k = (0.65, 0, −0.32)", "distance_to_the_next_conduction_band_eV": 0.04, "hole_mass_mₑ": 3.7, "hole_masses_by_direction_mₑ": {"at 12° from a": 2.5, "along b": 4.3, "at 12° from the normal to the ab plane": 5.5}, "hole_density_of_states_mass_mₑ": 10, "effective_density_of_valence_states_at_300_K_per_cm3": 8.1e+20, "valence_top_at": "near k = (0, 0.5, 0)", "distance_to_the_next_valence_band_eV": 0.0}, "ground_state": {"method": "r²SCAN", "program": "our DFT code", "energy_above_hull_meV_per_atom": 0, "magnetic_order_without_4f_moments": "none"}, "notes_on_the_results": {"notes": ["HSE06 puts the conduction bottom at zone-boundary point k = (0, 1, 0), so the electrons' masses may differ from these.", "HSE06 puts the valence top near k = (0.1, 1, 0.35), so the holes' masses may differ from these.", "The remaining notes are on the crystal's structure and ground state.", "The ground state's band edges weren't searched for again with spin–orbit coupling, so its gap with that may be too wide."], "on_the_method": {"known_error": "We have no test on bands as narrow as its holes', whose masses depend strongly on the functional, and whose real carriers often hop as small polarons."}}, "run_times": {"this_property": ["Our DFT code, r²SCAN single point with band energies, 5 runs (12 atoms, 60 k-points): from 10 s (bands at 84 k-points) to 39 s (bands at 320 k-points) on 16 vCPUs (Intel Xeon), summing to 1.9 min.", "Our DFT code, r²SCAN single point with band energies (12 atoms, 60 k-points, bands at 2 k-points): 10 s on 4 vCPUs (Intel Xeon).", "BoltzTraP2, band interpolation and Boltzmann transport (12 atoms, 8 bands, 593 irreducible k-points): 7 s on 4 vCPUs (AMD EPYC).", "Together these used 31 vCPU-minutes."]}}